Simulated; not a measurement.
{"formula": "Hf2IrIn", "space_group": "P4/mmm", "property": "plasma frequency and Fermi velocity", "method": {"name": "r²SCAN", "program": "The DFT code and BoltzTraP2 26.3.1", "known_error": "In our tests on 28 metals, its plasma frequencies missed the measured ones by 13% in the median and were mostly too high, most of all in the magnets Fe and FeSn, at 1.7 and 2.6 times the measured."}, "notes": ["BoltzTraP2 interpolated the bands from 144 irreducible k-points. The sums over the Fermi surface are at 300 K, without spin–orbit coupling. The plasma frequency is Drude's, unscreened. All electrons are taken to have one mean free path λ, which isn't calculated. Correlations that make electrons heavier are left out.", "These are the figures of the magnetic order that is given, and can change much with that order."], "caution": "The crystal's structure or ground state is in some doubt; see the notes after the results.", "structure": {"cell": {"a": 3.047, "c": 8.336}, "sites": [["Hf", "2g", 0, 0, 0.2181], ["Ir", "1c", 0.5, 0.5, 0], ["In", "1d", 0.5, 0.5, 0.5]], "relaxed_in": "r²SCAN", "starting_structure": "a calculated one from the Alexandria database"}, "values": {"plasma_frequency_eV": 3.45, "rms_fermi_velocity_1e5_m_per_s": 3.9, "resistivity_times_mean_free_path_1e-16_ohm_m2": 17.3, "lowest_plasma_frequency_eV": 2.87, "highest_plasma_frequency_eV": 3.71, "resistivity_times_mean_free_path_along_best_axis_1e-16_ohm_m2": 14.6, "resistivity_times_mean_free_path_along_worst_axis_1e-16_ohm_m2": 27.8}, "ground_state": {"method": "r²SCAN", "program": "dft", "energy_above_hull_meV_per_atom": 99, "magnetic_order": "antiferromagnetic"}, "notes_on_the_results": {"notes": ["The plasma frequency is 3.71 eV in the ab plane and 2.87 along c, with a root mean square of 3.45. On their own k-mesh, these sums have 0.58 states per eV and atom at the Fermi level.", "The resistivity times λ is 14.6 × 10⁻¹⁶ Ω m² in the ab plane and 27.8 along c, with a harmonic mean of 17.3.", "The remaining notes are on the crystal's structure and ground state.", "Only some starts reach its moments, and DFT often gives such a metal moments that the real one lacks, so this one's may not be real."]}, "run_times": {"this_property": ["r²SCAN single point with band energies, 3 runs (8 atoms, 1,352 k-points, spin-polarised): from 16 s (bands at 63 k-points) to 38 s (bands at 320 k-points) on 16 vCPUs (AMD EPYC), summing to 83 s.", "BoltzTraP2, band interpolation and Boltzmann transport, 2 runs (8 atoms): 7 s (14 bands, 63 irreducible k-points) and 7 s (18 bands, 144 irreducible k-points) on 4 vCPUs (AMD EPYC).", "Together these used 23 vCPU-minutes."]}}